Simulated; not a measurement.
{"formula": "C8H24Cl4N2Pb", "space_group": "Cmc2_1", "property": "surface energy and band edges", "of": {"face": "(1 0 0)", "termination": "H, with 2 H at 0.24 Å, C at 0.56 Å and C at 2.06 Å beneath it as cut"}, "method": {"name": "r²SCAN+rVV10 on a slab, with HSE06 for the band edges that are marked so", "program": "dft", "known_error": "In our tests on ten faces, ionisation energies were on average 0.4 eV off in HSE06 and 0.8 in r²SCAN, and up to 1.1 and 1.7 too low (MgO), and seven faces' affinities 0.3 and 0.4 eV off on average, and up to 0.9 and 1.2; the surface energy is untested."}, "notes": ["Layers, chains or molecules can stay where the learned potential left them, with forces under the limit, so the outer atoms' moves are unsure.", "The cut isn't flat, but goes round some atoms.", "The cut breaks no bond between nearest neighbours.", "The slab is bare and stoichiometric. A learned potential (PET-OMat) chose its cut and starting positions, from which r²SCAN+rVV10 relaxed it, with its middle held. A reconstruction may have been missed.", "The remaining notes are on the crystal's structure and ground state.", "Without spin–orbit coupling, the gap in r²SCAN+rVV10 of a halide of Tl or Pb is typically about 10% too narrow.", "With spin–orbit coupling a gap in r²SCAN+rVV10 is usually too narrow, so it needn't be nearer the real one than the gap without."], "caution": "Some of these results are doubtful; see the notes after them.", "structure": {"cell": {"a": 27.25, "b": 7.938, "c": 7.722}, "sites": [["N", "8b", 0.0874, 0.1628, -0.0041], ["H", "8b", 0.0503, 0.1766, 0.0081], ["H", "8b", 0.0959, 0.1826, 0.8664], ["H", "8b", 0.0959, 0.0393, 0.0276], ["H", "8b", 0.1021, 0.259, 0.2428], ["H", "8b", 0.1011, 0.4108, 0.0745], ["H", "8b", 0.1789, 0.1349, 0.1116], ["H", "8b", 0.1786, 0.2958, 0.9549], ["H", "8b", 0.1867, 0.3482, 0.3462], ["H", "8b", 0.1844, 0.511, 0.1923], ["H", "8b", 0.228, 0.0553, 0.7779], ["H", "8b", 0.2378, 0.0958, 0.5557], ["H", "8b", 0.236, 0.2636, 0.7045], ["Pb", "4a", 0, 0.2629, 0.567], ["C", "8b", 0.1135, 0.2848, 0.1099], ["C", "8b", 0.1684, 0.2664, 0.0888], ["C", "8b", 0.1965, 0.3808, 0.2127], ["C", "8b", 0.2516, 0.3662, 0.1867], ["Cl", "4a", 0, 0.0475, 0.2637], ["Cl", "4a", 0, 0.4169, 0.8975], ["Cl", "8b", 0.1058, 0.2255, 0.5939]], "relaxed_in": "r²SCAN+rVV10", "starting_structure": "a measured one from the Crystallography Open Database", "slab": {"atoms": 156, "thickness_A": 27.3, "surface_cell": {"a": 7.72, "b": 7.94, "gamma": 90.0}}}, "values": {"surface_energy_J_per_m2": 0.085, "cleavage_energy_meV_per_A2": 10.6, "ionisation_energy_eV": 5.54, "electron_affinity_eV": 1.96, "ionisation_energy_hse06_eV": 5.83, "electron_affinity_hse06_eV": 1.8, "gap_at_face_eV": 3.57, "tensile_surface_stress_averaged_over_directions_N_per_m": 0.0, "outer_atoms_move_out_from_slab_middle_A": {"H": -0.47}}, "ground_state": {"method": "r²SCAN+rVV10", "program": "dft", "energy_above_hull_meV_per_atom": 46, "magnetic_order": "none"}, "notes_on_the_results": {"notes": ["Relaxing moves H atoms by up to 1.6 Å, so the values are of a face that has rearranged, and may no longer end as it was cut.", "The values leave out spin–orbit coupling, which takes the crystal's gap from 3.57 to 2.59 eV, and can move both band edges."]}, "run_times": {"this_property": ["The learned potential PET-OMat, first guess at the structure, which DFT may not use (78 atoms): 22 s on 4 vCPUs (Intel Xeon).", "The learned potential PET-OMat, screening and relaxations of candidate slabs, 8 runs: from 8 s (at most 128 atoms) to 28 min (at most 200 atoms, 5 faces) on 16 vCPUs, summing to 67 min.", "r²SCAN+rVV10 relaxation in a fixed cell, 4 runs (cell with vacuum): from 58 s (156 atoms, 9 k-points, 7 steps) to 3.6 min (234 atoms, 6 k-points, 13 steps) on 16 vCPUs, summing to 7.6 min.", "r²SCAN+rVV10 single point, 15 runs: from 8 s (78 atoms, 4 k-points, cell with vacuum) to 7.1 min (234 atoms, 28 k-points, cell with vacuum) on 16 vCPUs, summing to 19 min.", "r²SCAN+rVV10 single point with band energies, 4 runs: from 12 s (78 atoms, 9 k-points, bands at 1 k-point) to 4.5 min (234 atoms, 6 k-points, bands at 14 k-points, cell with vacuum) on 16 vCPUs, summing to 6.0 min.", "HSE06 single point with band energies (78 atoms, 9 k-points, bands at 3 k-points): 60 s on 32 vCPUs (Intel Xeon).", "HSE06 single point, 2 runs (cell with vacuum): 39 s (78 atoms, 4 k-points) and 84 s (156 atoms, 2 k-points) on 16 vCPUs (AMD EPYC).", "Together these used 28 vCPU-hours.", "These runs were for 5 cuts of its faces together."]}}